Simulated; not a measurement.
{"formula": "PtZnGa2", "space_group": "Cmcm", "property": "optical response and colour of a metal", "method": {"name": "r²SCAN", "program": "dft", "known_error": "In our tests on 21 metals, its reflectance near 633 nm missed the measured one by 4 percentage points in the median, but by 19 to 28 in copper, TiN and AuAl₂, and in an earlier test by 38 in VN."}, "notes": ["The spectrum is that of independent particles, without local fields or spin–orbit coupling. The free electrons' damping isn't calculated, but taken as 0.1 eV. The transitions between bands are smeared by 0.1 eV, and their lifetimes, which would smooth peaks and dips, are left out.", "A reflectance is a flat surface's at normal incidence, and the colour is that of its mirror reflection in daylight. They and ε are means over polarisations. The film is free-standing and has that mean ε, and the sunlight is AM1.5G. The sphere is far smaller than the wavelength, and a value for a range is a mean over photon energy.", "The lowest plasmon is taken as the first energy at which ε₁ rises through zero with an ε₂ under 2, or under 5 if that zero is sharp. The strongest peak of energy loss can lie far higher. Over 8 eV ε₁ often grazes zero, so the plasmon can be many eV wide, and another zero could have counted. Its energy hasn't been tested against measurement."], "structure": {"cell": {"a": 3.548, "b": 9.024, "c": 8.071}, "sites": [["Pt", "4c", 0, 0.2273, 0.25], ["Zn", "4c", 0, 0.9439, 0.25], ["Ga", "8f", 0, 0.3624, 0.5402]], "relaxed_in": "r²SCAN", "starting_structure": "a calculated one from the Alexandria database"}, "values": {"unscreened_plasma_energy_of_free_electrons_eV": 5.48, "least_unscreened_plasma_energy_over_polarisations_eV": 4.75, "polarisation_of_plasmon_and_onset": "along c", "lowest_plasmon_eV": 15.06, "interband_onset_eV": null, "reflectance_percent": {"450 nm": 56, "550 nm": 56, "633 nm": 56, "650 nm": 57}, "permittivity_at_633_nm": {"ε1": 0.72, "ε2": 20}, "interband_ε2": {"0.5 eV": 33, "0.75 eV": 39, "1 eV": 49, "1.25 eV": 33, "1.5 eV": 28, "2 eV": 20, "3 eV": 18, "5 eV": 7.9}, "colour_CIELAB": {"L*": 80, "a*": 0, "b*": 0, "C*": 0}, "sunlight_absorbed_by_an_opaque_piece_percent": 37, "daylight_through_a_10_nm_film_percent": 20, "width_of_hyperbolic_range_eV": 0.0, "absorption_of_a_small_sphere_in_water_um2_per_um3": {"400 to 700 nm": 13, "700 to 1350 nm": 4.5}, "mean_interband_ε2_from_800_to_2500_nm": 37}, "ground_state": {"method": "r²SCAN", "program": "dft", "energy_above_hull_meV_per_atom": 34, "magnetic_order": "none"}, "notes_on_the_results": {"notes": ["The free electrons' plasma energy is 5.48 eV (5.7 along a, 4.8 along b and 5.9 along c). The plasmon is given for light polarised along c, where the crystal conducts best. That polarisation's ε₁ first rises through zero at 0.83 eV, but with an ε₂ of 45 that is too damped to count as a plasmon. The lowest zero that is sharp, or has little loss, is the plasmon at 15.06 eV.", "Up to 8 eV, the mean ε₂ of the transitions between bands has a local peak of 49 at 1.0 eV. For light polarised along c, the ε₂ of the transitions between bands is already over 1 at 0.3 eV, the lowest energy that is looked at, so no onset is given. A clear window, in which it stays under 1 just above the plasmon, is looked for only where the plasmon lies under 5 eV.", "At 633 nm, by axis, ε is −2.3 + 19i along a, 12 + 23i along b and −7.2 + 18i along c. Depending on the polarisation, it reflects 55% along a, 51% along b and 61% along c, a contrast of 10 points.", "The absorption of a small sphere of it in water has no strong, clear peak between 0.5 and 5 eV, but rises to 67 μm² per μm³ by 5 eV. The sphere's plasmon needs ε₁ near −3.5 and a small ε₂.", "From 1.57 eV to 2.52 eV, ε₁ is negative for one polarisation and positive for another, and that is the widest of several such stretches. But to count as hyperbolic it has to be larger in size than ε₂ in both, and no such range is 0.05 eV wide. Within that stretch it comes nearest at 1.87 eV, where ε is −5.5 + 19i along a, 9.6 + 20i along b and −9.3 + 19i along c."]}, "run_times": {"this_property": ["r²SCAN single point with independent-particle optics (8 atoms, 432 k-points, 216-point k-mesh for the optics, 108 bands, k·p interpolation between the k-points): 2.4 min on 4 vCPUs (Intel Xeon)."]}}